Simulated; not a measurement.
{"formula": "WB2", "space_group": "P6_3/mmc", "property": "Seebeck coefficient against doping and temperature", "of": {"carriers": "electrons"}, "method": {"name": "Boltzmann equation at a constant relaxation time, on HSE06's bands with spin–orbit coupling, as our own script fitted them to its levels and r²SCAN's", "program": "The DFT code and BoltzTraP2 26.3.1", "known_error": "In our tests on five undoped semimetals at 300 K, it had the wrong sign in two, and missed the measured coefficients by 8 to 79 μV/K, while it gave another, Fe₂VAl, a false gap of about 1 eV. In later tests with the DFT code on ScAs and WSi₂, whose bands overlap by over 1 eV, it had the right signs, and missed their small coefficients by up to 7 μV/K. Our only test on a doped crystal whose bands overlap by over 0.1 eV in r²SCAN was Cu₃SbSe₄, which is really a semiconductor, and there it missed measured coefficients by up to 370 μV/K."}, "notes": ["Each mass is that of one parabolic band with as many electrons and the same conductivity or Seebeck coefficient. Those are of the electrons alone, and count the undoped crystal's own among them.", "The values without an axis are for grains of all orientations side by side.", "While one sign of carrier conducts, the coefficient depends on how the relaxation time changes with energy, and not on its length. The second set of values has scattering in proportion to the density of states, which in doped crystals missed measurements by more, nearly always falling short, and sometimes had the wrong sign. Among undoped semimetals it had the measured sign in CoSi, NbP, NbAs, TaAs and ScAs, but on r²SCAN's bands not in Fe₂VAl.", "Doping only moves the Fermi level in the static crystal's bands, which is crude at 10²¹ per cm³. Phonon drag and polarons are left out, and whether the crystal can be so doped or so heated isn't calculated.", "The remaining notes are on the crystal's structure and ground state.", "A real form can lie above another if it is made at high pressure or temperature. DFT can also misrank two forms, as r²SCAN puts rutile above anatase, and hcp Co above bcc."], "caution": "Some of these results are doubtful; see the notes after them.", "structure": {"cell": {"a": 3.01, "c": 13.971}, "sites": [["W", "4f", "1/3", "2/3", 0.6354], ["B", "2b", 0, 0, 0.25], ["B", "2c", "1/3", "2/3", 0.25], ["B", "4f", "1/3", "2/3", 0.0232]], "relaxed_in": "r²SCAN", "starting_structure": "a measured one from the Crystallography Open Database"}, "values": {"seebeck_coefficient_microvolt_per_K": null}, "ground_state": {"method": "r²SCAN", "program": "dft", "energy_above_hull_meV_per_atom": 34, "magnetic_order": "none"}, "notes_on_the_results": {"notes": ["The interpolation misses further points by about 13 meV, which is more than our check allows. So the figures are only a guide, and aren't counted as this crystal's values.", "The bands are r²SCAN's, corrected by a fit to HSE06's own levels at 56 k-points. Near the edges the fit misses a point that is left out of it by about 7 meV, on average.", "The bands have an overlap of 2.71 eV, against an overlap of 2.35 eV in r²SCAN with spin–orbit coupling. A narrow gap or an overlap can change much with the method, and these results with it.", "Within 0.3 eV of their bottom, the conduction bands have minima at Γ (one valley) and at Γ (one valley, 0.13 eV higher).", "BoltzTraP2 interpolated the bands from 740 k-points that symmetry leaves distinct, and misses further points in and around the overlap by about 13 meV.", "If the real crystal has a gap, even HSE06 may leave it too narrow or closed, since the structure was relaxed without one, which can move the bonds that set it.", "The undoped crystal's own electrons and holes change the coefficient by 10 μV/K or more up to 10²¹ per cm³ at 300 K, up to 10²¹ at 600 K and up to 10²¹ at 900 K, and the second set's often at heavier doping and lower temperature too. Those values hang on the overlap, and on giving electrons and holes the same relaxation time.", "The undoped values hang on the overlap, and the coefficient above all on the assumption that electrons and holes have the same relaxation time.", "The highest power factor is sought among the dopings of 10¹⁷ to 10²¹ per cm³ that give the coefficient the carriers' own sign, and leave the Fermi level within 0.5 eV of the overlap. At 300, 600 and 900 K it is still rising at one of those limits. At 300, 600 and 900 K its coefficient is under 100 μV/K in size, so the carriers' own conduction of heat would leave a poor thermoelectric.", "The remaining notes are on the crystal's structure and ground state.", "The crystal lies 34 meV per atom above another structure of this formula, one from our own calculations in space group P6_3/mmc too but with its atoms arranged differently."]}, "run_times": {"this_property": ["r²SCAN+SOC single point with band energies, 10 runs (12 atoms, 588 k-points): from 7 s (bands at 14 k-points) to 19 s (bands at 123 k-points) on 16 vCPUs (AMD EPYC), summing to 2.2 min.", "Gaussian-process model of a hybrid's correction to the bands, 4 runs: 2 s each on 4 vCPUs (AMD EPYC), summing to 8 s.", "HSE06+SOC single point with band energies, 3 runs (12 atoms, 72 k-points, light settings): from 4.6 min (bands at 12 k-points) to 5.8 min (bands at 18 k-points) on 16 vCPUs (AMD EPYC), summing to 15 min.", "BoltzTraP2, band interpolation and Boltzmann transport (12 atoms, 16 bands, 740 irreducible k-points): 87 s on 4 vCPUs (AMD EPYC).", "BoltzTraP2, band interpolation and search for valleys (12 atoms, 16 bands, 740 irreducible k-points): 61 s on 4 vCPUs (AMD EPYC).", "Together these used 4.9 vCPU-hours."]}}